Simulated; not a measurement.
{"formula": "C13H15Cl2NO", "space_group": "P2_1", "property": "band gap", "method": {"name": "HSE06, without phonons or spin–orbit coupling, but for the values that name the coupling", "program": "dft", "known_error": "In our tests on crystals of molecules or rare-gas atoms, HSE06's gap was 2 to 4.6 eV narrower than our G₀W₀'s and 3.8 narrower than one measured band gap, though 0.3 above one edge of absorption."}, "notes": ["HSE06's band edges were sought on its k-mesh, at points where the ground state's bands lie at or near their edges, and where its own levels pointed to a narrower gap. So a place that symmetry doesn't fix is usually taken from those bands, and is only rough.", "Coordinates of k are in the reciprocal axes of the conventional cell."], "values": {"band_gap_eV": 5.16, "gap_type": "indirect", "valence_top_at": "zone-boundary point k = (0, 0.5, 0.5)", "conduction_bottom_at": "near k = (0.33, 0, −0.5)", "least_direct_gap_eV": 5.28, "least_direct_gap_at": "near k = (0.33, 0, −0.5)", "band_gap_with_spin_orbit_eV": 5.15}, "structure": {"cell": {"a": 8.294, "b": 5.119, "c": 14.743, "beta": 100.35}, "sites": [["C", "2a", -0.0004, 0, 0.3309], ["C", "2a", 0.152, 0.7793, 0.9081], ["C", "2a", 0.1491, 0.7428, 1.0013], ["C", "2a", 0.1638, 0.0712, 0.3886], ["C", "2a", 0.182, 0.9763, 0.4869], ["C", "2a", 0.2469, 0.6171, 0.8627], ["C", "2a", 0.2542, 0.3156, 0.3674], ["C", "2a", 0.24, 0.5424, 0.0498], ["C", "2a", 0.2571, 0.6579, 0.7621], ["C", "2a", 0.3081, 0.0545, 0.3398], ["C", "2a", 0.3399, 0.4203, 0.9125], ["C", "2a", 0.336, 0.3816, 1.0053], ["C", "2a", 0.3652, 0.8901, 0.7486], ["H", "2a", 0.0581, 0.8856, 0.6912], ["H", "2a", 0.0737, 0.869, 0.0355], ["H", "2a", 0.0803, 0.9357, 0.8708], ["H", "2a", 0.0951, 0.0753, 0.5228], ["H", "2a", 0.1599, 0.7662, 0.4882], ["H", "2a", 0.1979, 0.4452, 0.3126], ["H", "2a", 0.2345, 0.5093, 0.1217], ["H", "2a", 0.3049, 0.0142, 0.5248], ["H", "2a", 0.3074, 0.4806, 0.737], ["H", "2a", 0.3055, 0.0707, 0.7635], ["H", "2a", 0.332, 0.4113, 0.4246], ["H", "2a", 0.3855, 0.8984, 0.6776], ["H", "2a", 0.4169, 0.2958, 0.8787], ["H", "2a", 0.407, 0.2244, 0.0421], ["H", "2a", 0.4834, 0.8751, 0.7945], ["O", "2a", 0.0404, 0.2678, 0.6788], ["N", "2a", 0.0959, 0.6985, 0.7046], ["Cl", "2a", 0.2737, 0.9728, 0.222], ["Cl", "2a", 0.4947, 0.9219, 0.3985]], "relaxed_in": "r²SCAN+rVV10", "starting_structure": "a measured one from the Crystallography Open Database"}, "ground_state": {"method": "r²SCAN+rVV10", "program": "dft", "energy_above_hull_meV_per_atom": 219, "band_gap_eV": 4.29, "magnetic_order": "none"}, "notes_on_the_results": {"notes": ["The gap with spin–orbit coupling is HSE06's, less the 0.01 eV that the coupling takes from the gap in r²SCAN on this structure.", "The remaining notes are on the crystal's structure and ground state.", "Its volume ends 8% smaller than in the measured structure from which it began. The calculation leaves out thermal and zero-point expansion."]}, "run_times": {"this_property": ["HSE06 single point with band energies (64 atoms, 8 k-points, bands at 6 k-points): 40 s on 16 vCPUs (AMD EPYC).", "r²SCAN single point, 2 runs (64 atoms): 6 s (18 k-points) and 23 s (72 k-points) on 16 vCPUs (AMD EPYC).", "r²SCAN single point with band energies, 2 runs (64 atoms, 18 k-points): 17 s (bands at 17 k-points) and 25 s (bands at 43 k-points) on 16 vCPUs (AMD EPYC).", "r²SCAN+SOC single point with band energies (64 atoms, 18 k-points, with a search for the band edges over many further k-points): 2.6 min on 16 vCPUs (AMD EPYC).", "Together these used 71 vCPU-minutes.", "Of these, the runs added for a study of the band edges with spin–orbit coupling (methods run: r²SCAN, r²SCAN+SOC) used 60 vCPU-minutes.", "A calculation may also rest on runs that weren't added for it."]}}